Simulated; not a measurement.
{"formula": "HfGeO4", "space_group": "I4_1/a", "property": "the elastic constants, and the bulk, shear and Young's moduli", "method": {"name": "small strains, starting from the crystal as relaxed in PBE+D3", "program": "our DFT code", "run_in": "PBE+D3", "as_run": ["Our DFT code strained the relaxed crystal, in PBE+D3."], "in_general": "The cell is strained slightly along each independent direction, its atoms are relaxed, and the elastic constants are read from the stresses, in the ground state's own method and magnetic order. The moduli are Hill's means for a dense polycrystal at 0 K. They say how a perfect crystal gives at first, and nothing of when it yields or breaks. Our DFT code, VASP or ABINIT gives the forces and stresses, and our own scripts fit the constants to them. Outside our DFT code they also relax the atoms, and they correct VASP's stress for its cutoff."}, "notes": ["Our DFT code strained the relaxed crystal, in PBE+D3."], "values": {"bulk_modulus_in_GPa": 219, "shear_modulus_in_GPa": 93, "Young's_modulus_in_GPa": 245}, "structure": {"origin_choice": 2, "cell": {"a": 4.879, "c": 10.561}, "sites": [["Hf", "4a", 0, 0.25, 0.125], ["Ge", "4b", 0, 0.25, 0.625], ["O", "16f", 0.1743, 0.0187, 0.2925]], "relaxed_in": "PBE+D3", "starting_structure": "a measured one from the Crystallography Open Database"}, "notes_on_the_results": {"notes": ["Elastic constants in GPa (atoms relaxed under strains of about 1%, x along a and y in the plane of a and b): C₁₁ = 409, C₁₂ = 168, C₁₃ = 132, C₃₃ = 317, C₄₄ = 74.5, C₆₆ = 97.7, C₁₆ = 25.2.", "A polycrystal, by Hill's mean: bulk modulus 219 GPa, shear modulus 93.2 GPa, Young's modulus 245 GPa, Poisson's ratio 0.31."]}, "run_times": {"this_calculation": ["Our DFT code, PBE+D3 relaxation in a fixed cell for the elastic constants, 3 runs (12 atoms, 144 k-points): from 7 s (1 step) to 19 s (4 steps) on 4 vCPUs (AMD EPYC), summing to 37 s.", "Our DFT code, PBE+D3 relaxation in a fixed cell for the elastic constants, 2 runs (12 atoms, 144 k-points, 5 steps): 10 to 13 s each on 16 vCPUs.", "Together these used 8.6 vCPU-minutes."]}}